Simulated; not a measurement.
{"formula": "Sc4ZnGaAl2", "space_group": "R-3m", "property": "Bader charges", "method": {"name": "r²SCAN, with Bader's analysis of the density", "program": "our DFT code", "known_error": "In our tests on over 100 crystals, our DFT code's and VASP's mean charges of an element differed by 0.01 e in the median, and by about 0.3 e at most, in perchlorates, where our DFT code's match a calculation with all the electrons."}, "notes": ["A Bader charge is not an oxidation state: in a salt it's usually smaller, and in an alloy it also counts how the atoms share the space.", "Our own script averages the atoms' charges, and gives any maximum of the density on a bond between two like atoms of a non-metal or metalloid to those atoms.", "Electrons between the atoms, as in an electride, count as an atom's unless the density has a maximum there."], "structure": {"cell": {"a": 4.745, "c": 23.261}, "sites": [["Sc", "6c", 0, 0, 0.1249], ["Sc", "6c", 0, 0, 0.375], ["Zn", "3a", 0, 0, 0], ["Ga", "3b", 0, 0, 0.5], ["Al", "6c", 0, 0, 0.2518]], "relaxed_in": "r²SCAN", "starting_structure": "a calculated one from the Alexandria database"}, "values": {"mean_charges_e": {"Sc": 1.34, "Zn": -1.13, "Ga": -1.5, "Al": -1.37}, "mean_basin_volumes_Å3": {"Sc": 12.5, "Zn": 22.6, "Ga": 26.1, "Al": 26.3}}, "ground_state": {"method": "r²SCAN", "program": "our DFT code", "energy_above_hull_meV_per_atom": 26, "magnetic_order": "none"}, "run_times": {"this_property": ["Our DFT code, r²SCAN single point with Bader charges (8 atoms, 784 k-points): 22 s on 4 vCPUs (AMD EPYC)."]}}